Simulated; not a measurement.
{"formula": "Ca4GeP4", "space_group": "P4_2/nmc", "property": "point defect", "of": {"defect": "Cr on Ge's site"}, "method": {"name": "r²SCAN supercell at one k-point, searched from several starting structures in PBEsol, corrected for its size, and set against HSE06's band edges", "program": "VASP 6.6.1, with our DFT code for the band edges and the permittivity, and pydefect 0.10.1 for the correction", "known_error": "Twenty-nine levels of Ti to Cu, nearly all in tetrahedral semiconductors, were 0.2 eV from measured ones on average, but both in gaps of over 3.5 eV were 0.8 too high; formation energies were 0.5 eV off for Schottky and Frenkel pairs, nearly all in halides, and a like calculation of neutral oxygen vacancies was 0.8 eV off."}, "notes": ["Charges from +2 to 0 were calculated, in a supercell of 54 atoms whose images lie 10.4 Å apart. There, at one mean-value k-point, away from Γ, VASP relaxed 15 defect structures with PBEsol, and then, with r²SCAN, the best at each charge that the defect held. A relaxation stops, often at its first step in the second functional, once it is predicted to gain under 4 meV more in the first or 8 meV in the second, and that gain is counted. One that runs out of steps may have up to 50 meV left. The size correction (after Kumagai and Oba) uses a static permittivity of 15.6 to 17.4 by axis, from our DFT code's perturbation theory with r²SCAN. That functional gives this crystal a direct gap of only 0.42 eV, so the permittivity is a rough one, from a coarse k-mesh that avoids the points of high symmetry.", "Only the nearest neighbours are listed, so longer bonds may be left out."], "caution": "Some of these results are doubtful; see the notes after them.", "structure": {"origin_choice": 2, "cell": {"a": 8.295, "c": 6.191}, "sites": [["Ca", "8g", 0.25, 0.0184, 0.5696], ["Ge", "2a", 0.75, 0.25, 0.75], ["P", "8g", 0.25, 0.517, 0.0369]], "relaxed_in": "r²SCAN", "starting_structure": "a calculated one from the Alexandria database"}, "values": {"host_band_gap_eV": 0.81, "stable_charges": [1, 0], "further_charges_may_be_stable": true, "transition_levels": [{"charges": "+1/0", "above_valence_band_eV": 0.38, "below_conduction_band_eV": 0.43}], "formation_energy_with_fermi_level_at_valence_band_top_eV": {"+2": -0.17, "+1": -0.2, "0": 0.17}, "formation_energy_with_fermi_level_in_mid_gap_eV": 0.17, "growth_for_these_energies": {"favours_the_defect": "most", "chemical_potentials_from_elements_at_0_K_eV": {"Cr": -0.27, "Ge": 0.0}, "in_equilibrium_with": ["the phases into which the crystal would decompose, in its place", "elemental Ge", "solid CaP from the Materials Project", "solid Ca₅P₄ (structure by analogy)", "solid CrP from the Materials Project"]}, "unpaired_electrons": {"+1": 1, "0": 2}, "capture_of_a_carrier": {"charge_before": 1, "captures": "electron", "zero_phonon_line_eV": 0.43, "relaxation_energy_eV": 0.24, "mean_phonon_energy_meV": 41, "huang_rhys_factor": 5.8, "classical_barrier_to_nonradiative_capture_eV": 0.04, "emission_peak_if_radiative_eV": null, "emission_width_at_300_K_eV": null}}, "ground_state": {"method": "r²SCAN", "program": "our DFT code", "energy_above_hull_meV_per_atom": 26, "magnetic_order": "none"}, "notes_on_the_results": {"notes": ["Aligned by the mean electrostatic potential, HSE06's valence-band top lies 0.26 eV below r²SCAN's, and its conduction-band bottom 0.12 eV above r²SCAN's, whose gap is 0.43 eV with the supercell's settings. Unless it is said below, a deep level stays put while those edges move, so its depth changes by that edge's shift.", "At a charge of +1, with one unpaired electron and 79% of the atoms' spin on one Cr, it has 4 P at 2.23 Å, where Ge had 4 P at 2.34 Å. At a charge of 0, with two unpaired electrons and 86% of the atoms' spin on one Cr, it has 4 P at 2.28 Å, where Ge had 4 P at 2.34 Å.", "These energies put the crystal 21 meV per atom above its competing phases of other formulas, which is within the functional's error, so it is taken as level with them, which narrows the chemical potentials' range or fixes them.", "At a charge of +1 the defect can capture an electron from the conduction-band bottom, which frees 0.43 eV. The atoms then move, by 1.1 amu^½ Å in mass-weighted distance, and give 0.24 eV to phonons, so the emission peaks at 0.19 eV. Of that relaxation, 0.11 eV is the correction for the cell's size, mostly for the ions' polarisation beyond it. The motion and its forces are only those within the cell. By the forces that set off that motion, the phonons' mean energy is 41 meV, and so the Huang–Rhys factor is 5.8. That makes the band 0.23 eV wide at half its height in the cold, and 0.29 eV at 300 K. The two states' parabolas cross 0.04 eV up, which is the classical barrier to capture without light. Any error in HSE06's gap passes into these energies. Stiff modes rule the phonons' mean energy, so the Huang–Rhys factor is a lower bound. This isn't the light of a transition within Cr's own d or f shells, which wasn't calculated. By these energies so much of what the capture frees goes to phonons that it would hardly give light, so its peak and width are only for information. In our tests in GaN, this method's emission peaks were 0.15 to 0.9 eV too low.", "Where Cr has a partly filled d or f shell, its levels are less sure, since r²SCAN misplaces such a shell. No run was made at a negative charge, since the search stops where PBEsol shows no level of the defect's own for more electrons, so such a state isn't ruled out.", "With the Fermi level less than 0.20 eV above the valence-band top its energy is below zero, so it would form until it had pushed the Fermi level back.", "The remaining notes are on the crystal's structure and ground state.", "The crystal lies 26 meV per atom above another structure of this formula, one built by analogy with a form of Ca₄SiP₄, in space group P-43n.", "In r²SCAN, a gap as narrow as this crystal's is often half the real one, or less."]}, "run_times": {"this_property": ["Our DFT code, r²SCAN single point (18 atoms, 24 k-points): 12 s on 4 vCPUs (AMD EPYC).", "Our DFT code, HSE06 single point with band energies (18 atoms, 54 k-points, bands at 2 k-points): 2.9 min on 16 vCPUs (AMD EPYC).", "Our DFT code, r²SCAN single point with band energies (18 atoms, 54 k-points, bands at 4 k-points): 13 s on 4 vCPUs (AMD EPYC).", "Our DFT code, r²SCAN DFPT permittivity and Born charges with their ground state (18 atoms, 36 k-points): 2.4 min on 16 vCPUs (AMD EPYC).", "Our DFT code, r²SCAN DFPT Γ-point phonons with their ground state (18 atoms, 36 k-points): 11 min on 16 vCPUs (AMD EPYC).", "pydefect, finite-size charge corrections, 11 runs: 2 to 3 s each on 4 vCPUs (AMD EPYC), summing to 23 s.", "Its runs, timed or not, include those on the perfect crystal, and any on an element, but not those behind its hull of competing phases."]}}